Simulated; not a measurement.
{"formula": "VPt3", "space_group": "I4/mmm", "property": "electric field gradients and quadrupole couplings", "method": {"name": "r²SCAN", "program": "dft", "known_error": "In our tests on 74 crystals, none a known magnet or with a U, 83 quadrupole couplings lay typically 10% from the measured ones, but small ones can be far off, and in four salts with nearly degenerate d orbitals Fe's Mössbauer splittings were mostly 1.6 to 3 times too large."}, "notes": ["The gradients are for atoms at rest. Vzz is the tensor's principal value of largest size. A coupling is the size of eQVzz/h, for the isotope's tabulated quadrupole moment Q (Stone, IAEA, INDC(NDS)-0833, 2021). A site's number counts its element's sites in the structure's order.", "Spin–orbit coupling is left out, which can move the gradients at and beside Pt. In our tests it moved some heavy elements' by next to nothing, and Bi's in Bi₂Se₃ by over half.", "The gradients are those of the magnetic state, whose order, uneven filling of the orbitals or slight distortion can give a site a gradient or an asymmetry that the structure's symmetry forbids. Where it makes a site's atoms differ, the largest is given. An NQR line leaves out the hyperfine field of that order, which would split it.", "The remaining notes are on the crystal's structure and ground state.", "r²SCAN can give a metal moments that are too large, or that the real one lacks, and can choose the wrong order."], "caution": "Some of these results are doubtful; see the notes after them.", "structure": {"cell": {"a": 3.861, "c": 7.904}, "sites": [["V", "2a", 0, 0, 0], ["Pt", "2b", 0, 0, 0.5], ["Pt", "4d", 0, 0.5, 0.25]], "relaxed_in": "r²SCAN", "starting_structure": "a measured one from the Crystallography Open Database"}, "values": {"sites": {"V": {"Vzz_1e21_V_per_m2": 0.28, "asymmetry": 0.55, "Vzz_axis": "at right angles to c (towards a neighbouring Pt)", "isotope": "51V", "quadrupole_coupling_size_MHz": 0.35, "highest_NQR_line_MHz": 0.073}, "Pt1": {"Vzz_1e21_V_per_m2": null}, "Pt2": {"Vzz_1e21_V_per_m2": null}}}, "ground_state": {"method": "r²SCAN", "program": "dft", "energy_above_hull_meV_per_atom": 0, "magnetic_order": "antiferromagnetic"}, "notes_on_the_results": {"notes": ["In 10²¹ V/m², Vzz comes out as −13.6 (asymmetry 0.02) at Pt1 and +0.41 (asymmetry 0.27) at Pt2. That isn't given as a value, since it's what is left of large parts that cancel, on which our codes have disagreed.", "At V, a coarser mesh of k-points changes the gradient by 8%.", "By Löwdin's projections, V's d orbitals hold 3.78 electrons, and dxy + dx²−y² − (dxz + dyz)/2 − dz² is +0.02, with z along the axis of Vzz. These counts move charge from anions to cations, so they compare only between sites with like neighbours, and to about 0.03 electron. A positive imbalance makes Vzz more positive, but uneven p orbitals, which aren't counted, often outweigh it."]}, "run_times": {"this_property": ["r²SCAN single point with electric field gradients, 2 runs (8 atoms, spin-polarised): 38 s (1,536 k-points) and 54 s (3,456 k-points) on 16 vCPUs (AMD EPYC).", "r²SCAN single point (8 atoms, 1,728 k-points, spin-polarised): 44 s on 16 vCPUs (AMD EPYC).", "Together these used 36 vCPU-minutes."]}}